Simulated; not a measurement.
{"formula": "C15H10N4O2", "space_group": "P-1", "property": "refractive index and optical absorption", "method": {"name": "r²SCAN+rVV10 by independent particles, moved to HSE06's gap, without excitons, local fields, phonons or spin–orbit coupling", "program": "dft", "known_error": "In our tests on three crystals of molecules or rare-gas atoms the refractive index was 6 to 9% too high, partly because their relaxed cells are denser than the measured ones."}, "notes": ["Local fields, which are strong in a molecule or a molecular ion, would lower the index most along its bonds, and can halve the birefringence, though they hardly changed a carbonate's.", "The onsets rest on HSE06's gap, which is too narrow in such crystals, and leave out excitons, which lower a real edge and so take back much of that error, or reverse it. In our two tests, that gap lay 0.3 and 0.4 eV above the measured edge of absorption.", "Coordinates of k are in the reciprocal axes of the conventional cell.", "The remaining notes are on the crystal's structure and ground state.", "In a crystal of molecules, the gap in r²SCAN+rVV10 was typically 35 to 45% narrower than by G₀W₀ in our tests."], "values": {"refractive_index_at_long_wavelengths": 1.86, "electronic_permittivity": 3.47, "refractive_index_at_589_nm": 1.93, "refractive_index_at_589_nm_by_polarisation": {"at 33° from b": 1.62, "at 21° from a": 2.0, "at 40° from c": 2.13}, "birefringence_at_long_wavelengths": 0.45, "birefringence_at_589_nm": 0.512, "abbe_number": 17, "onset_of_direct_absorption_at_1_per_μm_eV": 3.77, "onset_above_band_gap_eV": 0.01, "onset_of_direct_absorption_at_10_per_μm_eV": 3.97, "direct_absorption_at_589_nm_per_μm": 0, "efficiency_of_an_ideal_solar_cell_0.5_μm_thick_by_direct_absorption_percent": 0.3}, "structure": {"cell": {"a": 5.619, "b": 8.001, "c": 13.276, "alpha": 74.92, "beta": 88.02, "gamma": 91.05}, "sites": [["C", "2i", 0.0299, 0.1594, 0.063], ["C", "2i", 0.0488, 0.6218, 0.094], ["C", "2i", 0.0767, 0.5404, 0.6999], ["C", "2i", 0.1291, 0.4136, 0.2524], ["C", "2i", 0.1611, 0.3321, 0.8603], ["C", "2i", 0.1947, 0.4941, 0.1496], ["C", "2i", 0.2211, 0.4144, 0.7559], ["C", "2i", 0.2473, 0.0175, 0.6222], ["C", "2i", 0.2547, 0.1563, 0.5337], ["C", "2i", 0.274, 0.823, 0.8483], ["C", "2i", 0.3125, 0.1982, 0.9194], ["C", "2i", 0.3604, 0.7536, 0.4222], ["C", "2i", 0.364, 0.8927, 0.3339], ["C", "2i", 0.4382, -0.0043, 0.6873], ["C", "2i", 0.4495, 0.2715, 0.5114], ["H", "2i", 0.1243, 0.6047, 0.6191], ["H", "2i", 0.0953, 0.9286, 0.6413], ["H", "2i", 0.1059, 0.1737, 0.4825], ["H", "2i", 0.2411, 0.3132, 0.2957], ["H", "2i", 0.2083, 0.6639, 0.4378], ["H", "2i", 0.2185, 0.9139, 0.2809], ["H", "2i", 0.335, 0.0165, 0.0617], ["H", "2i", 0.355, 0.4607, 0.1122], ["H", "2i", 0.3814, 0.3757, 0.7213], ["H", "2i", 0.4531, 0.3803, 0.4426], ["O", "2i", 0.4479, 0.8538, 0.7739], ["O", "2i", 0.4998, 0.155, 0.883], ["N", "2i", 0.0725, 0.9148, 0.8446], ["N", "2i", 0.1029, 0.7112, 0.9917], ["N", "2i", 0.2342, 0.1174, 0.0198], ["N", "2i", 0.305, 0.6979, 0.9338]], "relaxed_in": "r²SCAN+rVV10", "starting_structure": "a measured one from the Crystallography Open Database"}, "ground_state": {"method": "r²SCAN+rVV10", "program": "dft", "energy_above_hull_meV_per_atom": 234, "magnetic_order": "none"}, "notes_on_the_results": {"notes": ["Every transition is moved up by 0.80 eV, which makes the least direct gap 3.77 eV, as in HSE06. That is also its band gap, to within 0.02 eV.", "The transition across r²SCAN+rVV10's least direct gap, at a point near k = (0.05, 0.12, −0.1), is weak: its Kane energy 2|p|²/m is 0.36 eV, as a mean over polarisations. The first transition at that point whose mean Kane energy is 1 eV or more lies 1.48 eV higher.", "Some polarisation reaches 1 per μm at 3.77 eV, and at 4.65 eV all of them do, a spread of 0.88 eV. The first polarisation lies at 44° from c and the last at 45° from b, 84° apart. In between, the strongest absorption falls back to 0.07 per μm, at 4.31 eV.", "Up to 11 eV, the mean ε₂, smoothed by 0.1 eV, has peaks of 1.9 at 4.1 eV, 2.9 at 4.9 eV, 6.5 at 6.1 eV and 2.5 at 7.3 eV.", "The remaining notes are on the crystal's structure and ground state.", "Its volume ends 7% smaller than in the measured structure from which it began. The calculation leaves out thermal and zero-point expansion."]}, "run_times": {"this_property": ["HSE06 single point with band energies (62 atoms, 24 k-points, bands at 7 k-points): 27 s on 32 vCPUs (AMD EPYC).", "r²SCAN+rVV10 single point with independent-particle optics (62 atoms, 32 k-points, 246 bands, k·p interpolation between the k-points): 28 s on 16 vCPUs (AMD EPYC).", "r²SCAN+rVV10 single point with independent-particle optics (62 atoms, 32 k-points, 1 k-point for the optics, 85 empty bands): 29 s on 16 vCPUs (AMD EPYC).", "Together these used 30 vCPU-minutes."]}}